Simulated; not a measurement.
{"formula": "DyPaPo4", "space_group": "Imm2", "property": "magnetic ground state among collinear orders", "method": {"name": "r²SCAN+rVV10", "program": "our DFT code", "known_error": "On compounds of Ce, Yb and the actinides in our tests, it told rightly whether a magnet has a net moment or is an antiferromagnet in 29 of 41, and gave moments to 30 of 43 that have no magnetic order."}, "notes": ["The moments are spins alone, and a site's is that within a sphere whose radius is about 0.4 of its atom's shortest bond.", "A label such as Po2 counts that element's sites, in the structure's order.", "The values with spin–orbit coupling rest on a further run, with no atom moved and the spins started along c. All the others leave it out. That run, and the one without it on the same k-points, are VASP's in r²SCAN, since our DFT code can't add it with our PAW files that hold 4f electrons in the core. VASP's hold them there too.", "Nearly all the compounds of Po from which the hull is built are copies of like elements' compounds, so a missing competing phase is likelier than usual.", "Few compounds of Pa have been made, so a missing competing phase is likelier than usual.", "Dy is calculated as trivalent, with its 4f electrons held in the core, so their moment and levels are left out. Its PAW file is pslibrary's, regenerated with an added f projector that was set by agreement with VASP.", "A partly filled 5f shell has several states in r²SCAN, and a calculation can end in one that is up to 0.1 eV per atom above the lowest, with another gap and another ranking of the magnetic orders. In our tests, r²SCAN's volumes for metals with moments on uranium, plutonium or americium ran from 6% too small to 15% too large.", "DFT can miss strong correlation in the 5f bands of protactinium, so the real states at the Fermi level may be quite different.", "The ground state's values with spin–orbit coupling are our DFT code's without it, plus the changes that VASP finds in r²SCAN, since our DFT code can't add it with our PAW files that hold 4f electrons in the core.", "r²SCAN+rVV10 can give a metal moments that are too large, or that the real one lacks, and can choose the wrong order."], "caution": "Some of these results are doubtful; see the notes after them.", "structure": {"cell": {"a": 4.23, "b": 6.42, "c": 14.481}, "sites": [["Dy", "2a", 0, 0, 0], ["Pa", "2a", 0, 0, 0.2733], ["Po", "2b", 0, 0.5, 0.3407], ["Po", "2b", 0, 0.5, 0.9354], ["Po", "4d", 0, 0.2515, 0.6378]], "relaxed_in": "r²SCAN+rVV10", "starting_structure": "a guess, made by putting other elements into another crystal's structure, with its cell estimated from like compounds, by learned potentials and a fit to DFT's volumes"}, "values": {"magnetic_order_without_4f_moments": "antiferromagnetic", "kind_of_order_is_decided_in_this_method": false, "net_moment_without_4f_moments_μB_per_formula_unit": 0.0, "site_moments_without_4f_moments_μB": {"Dy": [0.03, -0.03], "Pa": [0.92, -0.92], "Po2": [0.04, -0.04], "Po3": [0.03, -0.03]}, "with_spin_orbit": {"sizes_of_spin_moments_without_4f_moments_μB": {"Pa": 0.92}}, "without_it_on_the_same_k_points": {"sizes_of_spin_moments_without_4f_moments_μB": {"Pa": 1.03}}, "list_of_orders": [{"order": "the ground state's order (spins opposed in none of the Pa–Pa pairs at 4.24 Å, none at 6.39 Å and all at 8.20 Å)", "energy_meV_per_magnetic_atom": -0.2}, {"order": "spins opposed in none of the Pa–Pa pairs at 4.24 Å, none at 6.39 Å and half at 8.20 Å", "energy_meV_per_magnetic_atom": -0.1}, {"order": "parallel spins", "energy_meV_per_magnetic_atom": 0}, {"order": "spins opposed in none of the Pa–Pa pairs at 4.24 Å, all at 6.39 Å and half at 8.20 Å", "energy_meV_per_magnetic_atom": 4.4}, {"order": "spins opposed in all of the Pa–Pa pairs at 4.24 Å, none at 6.39 Å and half at 8.20 Å", "energy_meV_per_magnetic_atom": 83}]}, "ground_state": {"method": "r²SCAN+rVV10", "program": "our DFT code", "energy_above_hull_meV_per_atom": 0}, "notes_on_the_results": {"notes": ["By their coarse meshes of k-points, the list's energies can be several meV off.", "The moments on protactinium are the spins alone, without the orbital moment, which opposes the spin and is usually as large or larger. The real moments on protactinium, and their order, may be quite different, and in many such metals they vanish.", "The magnetic order is undecided, since the lowest states are too close to rank with confidence. One of them has a net moment of 1.0 μB per formula unit, and the values are for another. Spins are parallel out to 7.69 Å, and opposed in all of the Pa–Pa pairs at 8.20 Å and in none at 8.46 Å. The spins form alternating (001) layers, 7.2 Å apart.", "This is the lowest state found from eight collinear starts. The list's distances and energies, per Pa, are from rougher runs with fewer k-points, on the structure relaxed from parallel spins. With the two compared states relaxed and with the full k-points, this state lies 0.5 meV per Pa below parallel spins. The list leaves out further states, from +67 up.", "Spin–orbit coupling takes the ground state's density of states at the Fermi level from 0.21 to 0.29 per eV per atom."]}}